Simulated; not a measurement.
{"formula": "Li3PdIn2O6", "space_group": "C2/m", "property": "band gap", "method": {"name": "HSE06, without phonons or spin–orbit coupling", "program": "dft", "known_error": "In our one test on a magnet of a 4d or 5d metal HSE06's gap was about 2 eV wider than the measured one, and in 44 magnetic insulators of 3d metals it missed by 0.7 eV on average."}, "notes": ["Whether the gap is direct is judged in the zone of the magnetic cell, which is twice as large as the crystal's primitive cell and folds its bands.", "HSE06 with spin–orbit coupling isn't set up here for magnets.", "Spin–orbit coupling, which is left out, may change this gap.", "The remaining notes are on the crystal's structure and ground state.", "r²SCAN can choose the wrong magnetic order, or give one to a crystal that really has none."], "caution": "Some of these results are doubtful; see the notes after them.", "structure": {"cell": {"a": 5.394, "b": 9.506, "c": 5.211, "beta": 108.7}, "sites": [["Li", "2a", 0, 0, 0], ["Li", "4g", 0, 0.3449, 0], ["Pd", "2d", 0, 0.5, 0.5], ["In", "4h", 0, 0.1697, 0.5], ["O", "4i", 0.2591, 0, 0.7293], ["O", "8j", 0.2471, 0.3345, 0.7469]], "relaxed_in": "r²SCAN", "starting_structure": "a calculated one from the Alexandria database"}, "values": {"band_gap_eV": 1.91, "gap_type": "indirect", "least_direct_gap_eV": 2.04, "band_gap_with_spin_orbit_eV": null, "sizes_of_the_largest_moments_within_atomic_spheres_μB": {"Pd": 0.56, "O": 0.1}}, "ground_state": {"method": "r²SCAN", "program": "dft", "energy_above_hull_meV_per_atom": 80, "band_gap_eV": 0.6, "magnetic_order": "antiferromagnetic"}, "notes_on_the_results": {"notes": ["HSE06 can hold up moments and open a false gap in a compound of a 4d or 5d metal that is really a metal, as many ruthenates and molybdates are."]}, "run_times": {"this_property": ["HSE06 single point with band energies (24 atoms, 32 k-points, bands at 6 k-points, spin-polarised): 2.3 min on 16 vCPUs (Intel Xeon)."]}}